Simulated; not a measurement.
{"formula": "CeO2", "space_group": "Fm-3m", "property": "a dopant's or impurity's charge states, levels and formation energy", "of": {"defect": "interstitial Cu"}, "series": ["Guests between the atoms in CeO2 (Fm-3m)", "Cu between the atoms in different crystals"], "results": {"r²SCAN": {"method": {"name": "r²SCAN supercell at one k-point, searched from several starting structures in PBEsol, corrected for its size, and set against HSE06's band edges, with the energies of the states that are stable or nearly so from a larger supercell of 117 atoms", "program": "VASP 6.6.1 for the supercells and the alignment of the band edges, and our DFT code for the host's permittivities, gap in HSE06 and competing phases, with our own scripts for the search, the relaxations and the size correction", "known_error": "As it's run here, against 10 measured levels of interstitials (all in Si or Ge), this method was 0.08 eV off on average, or 7% of the gap (18% at worst), where guessing mid-gap is 27% off. Any that it didn't find in the gap (2) count as at its edge. That passed our mark. The tests of the method as it's run here weren't blind: the calculation, and our rules for which values count, were refined after results on those cases had been seen, though nothing was fitted to them. Formation energies were checked only for 8 interstitial 3d metals in Si, and were 0.43 eV (16%) from measured ones on average, and mostly too low.", "formation_energies": "They are VASP's, all raised by 0.02 eV, which is our DFT code's difference from it on single points at a charge of +1, each with its own elements. That is because VASP's PAW files here are lighter. At a charge of +3 the shifted energy still lies about 0.22 eV above our DFT code's."}, "values": {"host_band_gap_in_HSE06_eV": 3.63, "stable_charges": [3, 2, 1, 0], "further_charges_may_be_stable": true, "transition_levels": [{"charges": "+3/+2", "above_valence_band_eV": 0.83, "below_conduction_band_eV": 2.8}, {"charges": "+2/+1", "above_valence_band_eV": 1.41, "below_conduction_band_eV": 2.22}, {"charges": "+1/0", "above_valence_band_eV": null, "below_conduction_band_eV": null}], "formation_energy_with_fermi_level_at_valence_band_top_eV": {"+3": -2.29, "+2": -1.46, "+1": -0.06, "0": null}, "formation_energy_with_fermi_level_in_mid_gap_eV": 1.76, "growth_for_these_energies": {"favours_the_defect": "most", "chemical_potentials_from_elements_at_0_K_eV": {"Cu": 0.0}, "in_equilibrium_with": ["elemental Cu"]}, "unpaired_electrons": {"+3": 0, "+2": 1, "+1": 0}, "capture_of_a_carrier": {"charge_before": 2, "captures": "electron", "zero_phonon_line_eV": 2.22, "relaxation_energy_eV": 0.73, "mean_phonon_energy_meV": null, "huang_rhys_factor": null, "classical_barrier_to_nonradiative_capture_eV": 0.75, "emission_peak_if_radiative_eV": 1.49, "emission_width_at_300_K_eV": null}}, "bader_charges": {"method": "Bader's partition of r²SCAN's density in our DFT code, on VASP's structures and spins, in units of e. They are usually much smaller than formal charges.", "by_the_cell's_charge": {"+3": {"guest": 1.15, "nearest_neighbours": [{"element": "O", "count": 4, "mean_charge": -1.09, "in_the_perfect_crystal": -1.2}]}, "+2": {"guest": 1.04, "nearest_neighbours": [{"element": "O", "count": 8, "mean_charge": -1.17, "in_the_perfect_crystal": -1.2}]}, "+1": {"guest": 0.75, "nearest_neighbours": [{"element": "O", "count": 8, "mean_charge": -1.2, "in_the_perfect_crystal": -1.2}]}}}, "second_code": {"method": "Our DFT code repeated the stable states in r²SCAN as single points on VASP's structures and spins, with its own PAW files and its own energies of the elements. It then searched each for a lower electronic state, with the spin free and the atoms held. The structures, the band edges, any change in a larger supercell and any hydrogen-like estimate are taken from the first calculation, so those aren't checked.", "levels_above_valence_band": {"(+3/+2)": {"VASP_eV": 0.83, "dft_eV": 0.95, "difference_as_percent_of_the_gap": 3.4}, "(+2/+1)": {"VASP_eV": 1.41, "dft_eV": 1.5, "difference_as_percent_of_the_gap": 2.6}}, "formation_energy_from_the_elements_in_mid_gap": {"VASP_eV": 1.74, "dft_eV": 1.76, "difference_as_percent": 1.1}, "search_by_charge": {"+3": "It found no state more than 0.05 eV lower.", "+2": "It found no state more than 0.05 eV lower.", "+1": "It found no state more than 0.05 eV lower."}}, "g0w0": {"method": "Our DFT code ran G₀W₀ from r²SCAN, without spin–orbit coupling, on the host's own cell, with a k-mesh of 4×4×4, and on the defect's closed shells, with the supercell's 60 sites and one k-point. A closed shell's quasiparticle gives the level with the atoms held, and our own code corrects that for the cell's size, taking its charge as a point. VASP's energy of the relaxation that follows is added where an electron leaves, and subtracted where one arrives. A level that takes several electrons at once is the mean of its steps. These levels weren't converged in the cell's size or checked against measurements, and a d or f level can depend strongly on the functional from which G₀W₀ starts.", "host's_gap_eV": 3.35, "levels": {"(+3/+2)": {"r²SCAN's_level_as_percent_of_HSE06's_gap": 23, "G₀W₀'s_level_above_its_valence_band_eV": 0.59, "as_percent_of_its_gap": 18, "steps": [{"from_charge": 3, "to_charge": 2, "G₀W₀'s_level_with_the_atoms_held_eV": 1.39, "r²SCAN's_relaxation_energy_eV": 0.74, "change_in_a_larger_supercell_eV": -0.05}]}, "(+2/+1)": {"r²SCAN's_level_as_percent_of_HSE06's_gap": 39, "G₀W₀'s_level_above_its_valence_band_eV": 1.36, "as_percent_of_its_gap": 41, "steps": [{"from_charge": 1, "to_charge": 2, "G₀W₀'s_level_with_the_atoms_held_eV": 0.6, "r²SCAN's_relaxation_energy_eV": 0.75, "change_in_a_larger_supercell_eV": 0.01}]}}}}, "HSE06": {"method": {"name": "HSE06 supercell at one k-point, with the atoms relaxed from where r²SCAN left them after a search in PBEsol, and also from where the other hybrid did, and corrected for its size, with r²SCAN's changes of energy in a larger supercell of 117 atoms", "program": "Our DFT code, after the semilocal runs in VASP 6.6.1, with our own scripts for the search, the relaxations and the size correction", "known_error": "As it's run here, against 9 measured levels of interstitials (all in Si or Ge), this method was 0.13 eV off on average, or 12% of the gap (28% at worst), where guessing mid-gap is 26% off. Any that it didn't find in the gap (2) count as at its edge. That missed our pass mark, since it lacked over a fifth of the levels. It gave no value for 1 more. The tests of the method as it's run here weren't blind: the calculation, and our rules for which values count, were refined after results on those cases had been seen, though nothing was fitted to them."}, "values": {"host_band_gap_eV": 3.63, "stable_charges": [3, 2, 1, 0], "further_charges_may_be_stable": true, "transition_levels": [{"charges": "+3/+2", "above_valence_band_eV": 0.62, "below_conduction_band_eV": 3.0}, {"charges": "+2/+1", "above_valence_band_eV": 1.73, "below_conduction_band_eV": 1.9}, {"charges": "+1/0", "above_valence_band_eV": null, "below_conduction_band_eV": null}], "capture_of_a_carrier": {"charge_before": 2, "captures": "electron", "zero_phonon_line_eV": 1.9, "relaxation_energy_eV": 1.15, "mean_phonon_energy_meV": 43, "huang_rhys_factor": 26.4, "classical_barrier_to_nonradiative_capture_eV": 0.12, "emission_peak_if_radiative_eV": 0.75, "emission_width_at_300_K_eV": 0.63}}}, "DD-RSH-CAM": {"method": {"name": "DD-RSH-CAM supercell at one k-point, with the atoms relaxed from where r²SCAN left them after a search in PBEsol, and also from where the other hybrid did, and corrected for its size, with r²SCAN's changes of energy in a larger supercell of 117 atoms", "program": "Our DFT code, after the semilocal runs in VASP 6.6.1, with our own scripts for the search, the relaxations and the size correction", "known_error": "As it's run here, against 9 measured levels of interstitials (all in Si or Ge), this method was 0.23 eV off on average, or 20% of the gap (54% at worst), and mostly too high, where guessing mid-gap is 26% off. Any that it didn't find in the gap (2) count as at its edge. That missed our pass mark, since it lacked over a fifth of the levels. It gave no value for 1 more. The tests of the method as it's run here weren't blind: the calculation, and our rules for which values count, were refined after results on those cases had been seen, though nothing was fitted to them."}, "values": {"host_band_gap_eV": 5.13, "stable_charges": [3, 2, 1, 0], "further_charges_may_be_stable": true, "transition_levels": [{"charges": "+3/+2", "above_valence_band_eV": 0.24, "below_conduction_band_eV": 4.89}, {"charges": "+2/+1", "above_valence_band_eV": 2.62, "below_conduction_band_eV": 2.52}, {"charges": "+1/0", "above_valence_band_eV": null, "below_conduction_band_eV": null}], "capture_of_a_carrier": {"charge_before": 1, "captures": "hole", "zero_phonon_line_eV": 2.62, "relaxation_energy_eV": 1.38, "mean_phonon_energy_meV": 45, "huang_rhys_factor": 30.8, "classical_barrier_to_nonradiative_capture_eV": 0.28, "emission_peak_if_radiative_eV": 1.24, "emission_width_at_300_K_eV": 0.7}}}}, "agreement": "The functionals r²SCAN, HSE06 and DD-RSH-CAM agree that this defect can turn positive (a donor level), and that it is stable at a charge of +3, +2, +1 and 0. A level counts here however deep it is, and needn't dope the crystal. Further charges may be stable in each. Of the levels that can be compared, (+3/+2) differs most: r²SCAN, HSE06 and DD-RSH-CAM put it 23%, 17% and 5% of the way up their gaps, and differ by 18% of the gap. Levels that aren't settled in r²SCAN, HSE06 and DD-RSH-CAM are left out of this comparison, and may differ more. These results aren't independent: the hybrids start from r²SCAN's structures and spins, or from each other's, and try no other charge, and r²SCAN takes HSE06's band edges.", "formation_energy_from_the_elements_in_mid_gap": {"about": "The guest comes from its element at 0 K, and any atom that it replaces returns to its own, so no compound limits their chemical potentials. The Fermi level is in the middle of HSE06's gap, and each method has its own lowest charge there. The elements have r²SCAN's structures and magnetic orders in each method, but for weak moments and moves worth under 0.05 eV, and any change that r²SCAN found in a larger supercell is added in each. Unless it's noted otherwise, the r²SCAN and rev-vdW-DF2 values are VASP's, shifted by our DFT code's difference from it on single points in r²SCAN. The HSE06 value comes from the same code and supercells as its levels, with no dispersion forces. The rev-vdW-DF2 value comes from single points in VASP on r²SCAN's structures and spins, at each charge within 0.5 eV of the lowest in r²SCAN. HSE06's and rev-vdW-DF2's formation energies haven't been checked against measurements.", "r²SCAN": {"program": "VASP, shifted towards our DFT code", "charge": 1, "energy_eV": 1.76}, "HSE06": {"program": "our DFT code", "charge": 1, "energy_eV": 1.5, "by_charge_with_fermi_level_at_valence_band_top_eV": {"+3": -2.66, "+2": -2.04, "+1": -0.31}}, "rev-vdW-DF2": {"program": "VASP, shifted towards our DFT code", "charge": 1, "energy_eV": 1.83}, "agreement": {"on_the_sign": "they agree", "spread_eV": 0.33, "spread_as_percent_of_the_mean_size": 19}}, "explaining_quantities": {"about": "These are for the first supercell, and the charges that came out stable, except those whose energy is only an estimate. Each functional relaxes from the last one's structure, and stops once it's predicted to gain under 8 meV more (16 in r²SCAN, after its first step), so distances may be a few hundredths of an Å off its own minimum, or still the last one's. One k-point can split bonds that should be equal, by as much as 6% for a soft centre in a narrow gap, and so a splitting of that size doesn't show a real distortion. A guest's move off its site may be false too. Orbitals are Kohn–Sham ones at the supercell's one k-point, which misses the band edges, and count from that functional's own valence-band top with no correction for the cell's charge, so they aren't transition levels. The nearest atoms needn't all be bonded.", "host_band_edges_on_r²SCAN's_structure_with_the_mean_potentials_aligned": {"r²SCAN": {"valence_band_top_eV": 0.0, "conduction_band_bottom_eV": 2.16}, "HSE06": {"valence_band_top_eV": -0.56, "conduction_band_bottom_eV": 3.07}}, "host_static_permittivity_in_r²SCAN_principal_values": [28.2, 28.2, 28.2], "r²SCAN": {"moments_and_shares": "within VASP's atomic spheres", "by_charge": {"+3": {"nearest_atoms_Å": {"O": [1.85, 1.85, 1.85, 1.85]}, "largest_move_of_a_host_atom_Å": 0.53, "the_cell's_moment_μB": 0, "highest_filled_orbital": {"eV": -0.18, "percent_on_the_guest": 0}, "lowest_empty_orbital": {"eV": 0.98, "percent_on_the_guest": 37}}, "+2": {"nearest_atoms_Å": {"O": [2.06, 2.06, 2.08, 2.09, 2.45, 2.45, 2.46, 2.47]}, "largest_move_of_a_host_atom_Å": 0.31, "the_cell's_moment_μB": 1, "moment_on_the_guest_μB": 0.49, "highest_filled_orbital": {"eV": 0.15, "percent_on_the_guest": 36}, "lowest_empty_orbital": {"eV": 1.26, "percent_on_the_guest": 51}}, "+1": {"no_atom_moved_in_this_functional": true, "nearest_atoms_Å": {"O": [2.29, 2.29, 2.32, 2.33, 2.33, 2.33, 2.34, 2.35], "Ce": [2.8, 2.82, 2.82, 2.82]}, "largest_move_of_a_host_atom_Å": 0.11, "the_cell's_moment_μB": 0, "highest_filled_orbital": {"eV": 0.83, "percent_on_the_guest": 67}, "lowest_empty_orbital": {"eV": 2.19, "percent_on_the_guest": 1}}}}, "HSE06": {"moments_and_shares": "Hirshfeld's and Voronoi's, in our DFT code", "by_charge": {"+3": {"nearest_atoms_Å": {"O": [1.82, 1.82, 1.82, 1.82]}, "largest_move_of_a_host_atom_Å": 0.61, "the_cell's_moment_μB": 0, "highest_filled_orbital": {"eV": -0.2, "percent_on_the_guest": 0}, "lowest_empty_orbital": {"eV": 2.48, "percent_on_the_guest": 36}}, "+2": {"nearest_atoms_Å": {"O": [2.02, 2.02, 2.05, 2.05, 2.5, 2.5, 2.51, 2.51]}, "largest_move_of_a_host_atom_Å": 0.36, "the_cell's_moment_μB": 1, "moment_on_the_guest_μB": 0.61, "highest_filled_orbital": {"eV": 0.04, "percent_on_the_guest": 14}, "lowest_empty_orbital": {"eV": 3.14, "percent_on_the_guest": 50}}, "+1": {"nearest_atoms_Å": {"O": [2.31, 2.31, 2.34, 2.34, 2.34, 2.35, 2.35, 2.36], "Ce": [2.81, 2.82, 2.82, 2.83]}, "largest_move_of_a_host_atom_Å": 0.11, "the_cell's_moment_μB": 0, "highest_filled_orbital": {"eV": 0.54, "percent_on_the_guest": 51}, "lowest_empty_orbital": {"eV": 3.66, "percent_on_the_guest": 2}}}}, "DD-RSH-CAM": {"moments_and_shares": "Hirshfeld's and Voronoi's, in our DFT code", "by_charge": {"+3": {"nearest_atoms_Å": {"O": [1.84, 1.83, 1.84, 1.83]}, "largest_move_of_a_host_atom_Å": 0.59, "the_cell's_moment_μB": 0, "moment_on_the_guest_μB": 0.49, "highest_filled_orbital": {"eV": -0.22, "percent_on_the_guest": 2}, "lowest_empty_orbital": {"eV": 2.24, "percent_on_the_guest": 20}}, "+2": {"nearest_atoms_Å": {"O": [2.01, 2.01, 2.06, 2.06, 2.49, 2.49, 2.5, 2.5]}, "largest_move_of_a_host_atom_Å": 0.36, "the_cell's_moment_μB": 1, "moment_on_the_guest_μB": 0.8, "highest_filled_orbital": {"eV": -0.11, "percent_on_the_guest": 3}, "lowest_empty_orbital": {"eV": 5.19, "percent_on_the_guest": 0}}, "+1": {"nearest_atoms_Å": {"O": [2.32, 2.32, 2.34, 2.34, 2.35, 2.35, 2.35, 2.36], "Ce": [2.82, 2.83, 2.83, 2.83]}, "largest_move_of_a_host_atom_Å": 0.11, "the_cell's_moment_μB": 0, "highest_filled_orbital": {"eV": 0.15, "percent_on_the_guest": 31}, "lowest_empty_orbital": {"eV": 5.08, "percent_on_the_guest": 5}}}}}, "structure": {"host": {"relaxed_in": "r²SCAN", "relaxed_by": "our DFT code", "cell": {"a": 5.438}, "sites": [["Ce", "4a", 0, 0, 0], ["O", "8c", 0.25, 0.25, 0.25]], "starting_structure": "a measured one from the Crystallography Open Database"}, "defect_in_r²SCAN": {"supercell_vectors_Å": [[-2.719, 5.438, 8.156], [8.156, 5.438, 2.719], [-8.156, 5.438, -2.719]], "the_16_nearest_atoms_from_the_guest_by_charge_Å": {"+3": [["O", -1.27, 0.48, 1.26], ["O", 1.27, 0.48, -1.26], ["O", 1.26, 0.49, 1.27], ["O", -1.26, 0.49, -1.27], ["Ce", 0.0, 2.47, 0.0], ["O", 1.37, -2.14, 1.37], ["O", 1.37, -2.15, -1.37], ["O", -1.37, -2.15, 1.37], ["O", -1.37, -2.15, -1.37], ["Ce", -2.83, -0.87, 0.0], ["Ce", 2.83, -0.87, 0.0], ["Ce", 0.0, -0.87, -2.83], ["Ce", 0.0, -0.87, 2.83], ["Ce", 0.0, -3.52, 0.0], ["O", -1.39, 3.38, 1.37], ["O", -1.37, 3.38, -1.39]], "+2": [["O", 1.16, 1.16, 1.24], ["O", -1.16, -1.15, -1.25], ["O", -1.19, -1.16, 1.26], ["O", 1.19, 1.16, -1.26], ["O", 1.42, -1.46, 1.36], ["O", -1.43, 1.46, -1.37], ["O", -1.45, 1.47, 1.35], ["O", 1.45, -1.47, -1.35], ["Ce", 2.84, -0.09, 0.01], ["Ce", -2.84, 0.09, -0.01], ["Ce", 0.07, -2.85, 0.0], ["Ce", -0.07, 2.86, -0.01], ["Ce", -0.02, 0.01, 2.86], ["Ce", 0.01, -0.01, -2.87], ["O", 1.38, 4.0, 1.36], ["O", -1.36, -4.01, 1.38]], "+1": [["O", -1.32, 1.31, -1.33], ["O", 1.33, 1.31, 1.34], ["O", 1.36, 1.32, -1.35], ["O", -1.34, -1.35, 1.34], ["O", -1.35, 1.33, 1.35], ["O", 1.35, -1.36, -1.33], ["O", -1.34, -1.37, -1.35], ["O", 1.35, -1.37, 1.35], ["Ce", 0.0, 2.8, 0.0], ["Ce", 0.01, -0.02, -2.82], ["Ce", -2.82, -0.02, 0.0], ["Ce", 2.82, -0.02, 0.01], ["Ce", 0.0, -0.02, 2.83], ["Ce", 0.0, -2.84, 0.0], ["O", -1.36, 4.06, -1.36], ["O", 1.36, 4.06, 1.37]]}}}, "notes": {"on all the methods": ["Charges from +3 to −1 were calculated, in a supercell of 60 atoms whose images lie 10.2 Å apart. There, at one mean-value k-point, away from Γ, VASP relaxed 32 defect structures with PBEsol, and then, with r²SCAN, the best at each charge that the defect held. A relaxation stops, often at its first step in the second functional, once it is predicted to gain under 4 meV more in the first or 8 meV in the second (16 after its first step), and that gain is counted. One that runs out of steps may have up to 50 meV left. The size correction (after Kumagai and Oba) uses a static permittivity of 28. Of the structures in PBEsol, 20 began from random places, at charges of +3, +2 and +1. Where PBEsol left other forms near the best there, the lowest few were relaxed in r²SCAN too. Last, two in PBEsol began from the best structure of a nearby charge. That stage, with its finds carried to nearby charges, lowered the first supercell's own state by 0.12 eV at +3. Since the first supercell's size can decide between close structures, two more of them, at a charge of +2, were relaxed in r²SCAN in a larger one too. No clearly lower state came of that.", "Only its likeliest places and some random ones were calculated, so a lower one may have been missed.", "A guest that takes a host atom's site, and leaves that atom between the others, can count as this defect too, but the search often misses such forms. The values aren't compared with those of the two as separate defects, which may cost less.", "Only the nearest neighbours are listed, so longer bonds may be left out.", "Every value leaves out spin–orbit coupling, which in r²SCAN narrows the host's gap by 0.07 eV (3%).", "The host was relaxed with its symmetry kept. On a coarser k-mesh that both codes took, VASP's gap with the supercell's PAW files differs from our DFT code's in HSE06 by −0.149 eV (−4.1%), and in DD-RSH-CAM by −0.248 eV (−4.8%). The conduction-band bottom is set by our DFT code's gap, so depths below it from VASP's cells would change by as much against VASP's own.", "DD-RSH-CAM's share of exact exchange comes from the electronic permittivity in r²SCAN, and wasn't made self-consistent. Fitted to the screening in the random-phase approximation on r²SCAN's bands, its inverse range is 1.46 Å⁻¹.", "The search can still miss a lower structure. In 91 settled defects of a random sample, twelve further random starting structures at each charge that they held lowered the least energy at some Fermi level by over 0.1 eV in 11, in r²SCAN's first supercell. The median of those falls was 0.4 eV (17% of the gap), and the largest 1.9 eV. Counting unstable charges too, 27 of 424 states fell by over 0.1 eV. This record's values include no such further random structures.", "At a charge of +3, the stage with random starts replaced the search's earlier state, for a gain of under 0.5 eV. That earlier state didn't go on to any larger supercell or hybrid, where it could be the lower. ", "To scale any error here, 0.1 eV is 2.8% of this crystal's gap in HSE06. The tests and other runs of ours that the methods' notes cite mostly used earlier builds of the programs."], "on r²SCAN": ["Aligned by the mean electrostatic potential, HSE06's valence-band top lies 0.56 eV below r²SCAN's, and its conduction-band bottom 0.91 eV above r²SCAN's, whose gap is 2.16 eV with the supercell's settings. Unless it is said below, a deep level stays put while those edges move, so its depth changes by that edge's shift.", "With r²SCAN, VASP also relaxed the states that are stable or nearly so in a larger supercell, of 117 atoms whose images lie 12.8 Å apart, and corrected them likewise. That changed their energies by +0.04 eV at +3, −0.01 eV at +2 and 0.00 eV at +1. The results include those changes, while the structures and the relaxation that follows a capture are the first cell's. Any other charge takes the change of the nearest one that was repeated. Counting from the valence-band top, the first cell alone gave (+3/+2) at 0.88 eV; (+2/+1) at 1.39 eV; (+1/0) not settled.", "The level (+1/0) isn't settled: at a charge of 0, its electron might trap itself in so polar a crystal, and no distortion that would trap it was calculated. It isn't known whether the defect can turn negative.", "At a charge of +1, it has 8 O at 2.29 to 2.35 Å. At a charge of +2, with one unpaired electron and 46% of the atoms' spin on one Cu, it has 8 O at 2.06 to 2.47 Å. At a charge of +3, it has 4 O at 1.85 Å.", "At a charge of +2 the defect can capture an electron from the conduction-band bottom, which frees 2.22 eV. The atoms then move, by 3.6 amu^½ Å in mass-weighted distance, and give 0.73 eV to phonons, so the emission peaks at 1.49 eV. Of that relaxation, 0.17 eV is the correction for the cell's size, mostly for the ions' polarisation beyond it. The motion and its forces are only those within the cell. The two states' parabolas cross 0.75 eV up, which is the classical barrier to capture without light. Any error in HSE06's gap passes into these energies. With the atoms held, the captured electron's level lies near its band as the supercell's own run has that, which needn't be at the edge from which these energies count. So it may be mixed with that band's states, which would weaken the forces, and the phonons' energy, the Huang–Rhys factor and any emission's width aren't settled. This isn't the light of a transition within Cu's own d or f shells, which wasn't calculated. The electron is taken from its band's edge, though by this method it first traps itself in this crystal, by 0.25 eV, which would lower the zero-phonon line by as much. In our tests of an earlier version of this method in GaN, emission peaks were 0.15 to 0.9 eV too low, or 4 to 26% of its gap.", "Where Cu has a partly filled d or f shell, its levels are less sure, since r²SCAN misplaces such a shell. Much of the conduction-band bottom lies on Ce, whose 4f levels r²SCAN misplaces, so the defect's levels are less sure than usual.", "These further numbers aren't settled. With a calculated band mass of 3.3 free-electron masses, a hydrogen-like model would bind the electron at a charge of 0 by roughly 0.057 eV.", "These numbers aren't settled, and are only for information. With the Fermi level at the valence-band top, the formation energy came out at 3.52 eV or less at a charge of 0. A bound isn't a run's energy, but that of the next charge with a weakly bound carrier added.", "With the Fermi level less than 0.76 eV above the valence-band top its energy is below zero, so it would form until it had pushed the Fermi level back.", "HSE06 often makes so wide a gap too narrow, by a few tenths of an eV or, in the widest, by over 2 eV, so levels may lie further from one edge or both than is given, and one just inside the true gap may be missed. The edges' error also passes into the formation energies of charged states, and of those with a shallow or localised carrier.", "The chemical potentials rest on energies at 0 K in r²SCAN, by our DFT code, of the elements, the host and any competing phases, each relaxed within its symmetry and searched for lower magnetic states in small cells. Those phases were picked from lists of known and predicted crystals by earlier calculations and learned potentials' estimates, so one may have been missed. Unmeasured cells that seem to be only the host with a little of the guest weren't counted.", "No charge more positive than +3 was calculated, though it may reach one, so a level may be missing, and the formation energy too high."], "on HSE06": ["Our DFT code then relaxed the perfect cell and four of the defect's structures in HSE06, on the same lattice. The perfect cell's atoms hardly moved. The valence-band top is the perfect cell's highest level, moved by HSE06's step from its k-point to the true top, and the gap of 3.6 eV is HSE06's by our DFT code.", "At each structure's end our DFT code searched for a lower electronic state, with the net spin free. The atoms were held in that search, so it can miss a state that is lower only once they have moved. For the states that count it found none more than 0.03 eV lower.", "At a charge of +3 the defect was also relaxed from the structure and spin that it has in DD-RSH-CAM, which gave no clearly lower state that it holds tightly.", "With r²SCAN, VASP also relaxed the states that are stable or nearly so in a larger supercell, of 117 atoms whose images lie 12.8 Å apart, and corrected them likewise. That changed their energies by +0.04 eV at +3, −0.01 eV at +2 and 0.00 eV at +1. HSE06 wasn't run in that cell, and its energies at those charges are given the same changes. Any other charge takes the change of the nearest one that was repeated.", "As the Fermi level rises through the gap, the defect's charge goes from +3 to +2, then +1, then 0. (+3/+2) lies 0.62 eV above the valence-band top and 3.00 eV below the conduction-band bottom. (+2/+1) lies 1.73 eV above the valence-band top and 1.90 eV below the conduction-band bottom. (+1/0) isn't settled: at a charge of 0, its electron might trap itself in so polar a crystal, and no distortion that would trap it was calculated. It isn't known whether the defect can turn negative.", "Counting from the valence-band top, the study from r²SCAN's energies, in the same gap, has (+3/+2) at 0.83 eV; (+2/+1) at 1.41 eV; (+1/0) not settled.", "At a charge of +1, it has 8 O at 2.31 to 2.36 Å and 1 Ce at 2.81 Å. At a charge of +2, with one unpaired electron and 56% of the atoms' spin on one Cu, it has 4 O at 2.02 to 2.05 Å. At a charge of +3, it has 4 O at 1.82 Å.", "The defect's own relaxation in HSE06 gained 0.07 eV at +3, 0.06 eV at +2 and 0.02 eV at +1.", "At a charge of +2 the defect can capture an electron from the conduction-band bottom, which frees 1.90 eV. The atoms then move, by 4.5 amu^½ Å in mass-weighted distance, and give 1.15 eV to phonons, so the emission peaks at 0.75 eV. Of that relaxation, 0.19 eV is the correction for the cell's size, mostly for the ions' polarisation beyond it. The motion and its forces are only those within the cell. By the forces that set off that motion, the phonons' mean energy is 43 meV, and so the Huang–Rhys factor is 26. That makes the band 0.53 eV wide at half its height in the cold, and 0.63 eV at 300 K. The two states' parabolas cross 0.12 eV up, which is the classical barrier to capture without light. Any error in HSE06's gap passes into these energies. Stiff modes rule the phonons' mean energy, so the Huang–Rhys factor is a lower bound. This isn't the light of a transition within Cu's own d or f shells, which wasn't calculated. This hybrid's light, as it's calculated here, wasn't checked against measurement.", "Where Cu has a partly filled d or f shell, its levels are less sure, since its starting structures and spins come from semilocal functionals, and a hybrid too can misplace such a shell. Much of the conduction-band bottom lies on Ce, whose 4f levels r²SCAN misplaces, so the defect's levels are less sure than usual.", "HSE06 often makes so wide a gap too narrow, by a few tenths of an eV or, in the widest, by over 2 eV, so levels may lie further from one edge or both than is given, and one just inside the true gap may be missed.", "No charge more positive than +3 was calculated, though it may reach one, so a level may be missing, and the formation energy too high."], "on DD-RSH-CAM": ["Our DFT code then relaxed the perfect cell and four of the defect's structures in DD-RSH-CAM, on the same lattice. The perfect cell's atoms hardly moved. The valence-band top is the perfect cell's highest level, moved by DD-RSH-CAM's step from its k-point to the true top, and the gap of 5.1 eV is DD-RSH-CAM's by our DFT code. DD-RSH-CAM's share of exact exchange falls from 100% at short range to 15% at long range, which is the inverse of the crystal's electronic permittivity, and is half way between at 0.3 Å. Where a band edge is made of f levels, DD-RSH-CAM's gap can be far too wide. In our tests of CeO₂ and ThO₂, whose f shells are empty, it is 5.0 and 7.3 eV, where HSE06 gives 3.6 and 6.1.", "At each structure's end our DFT code searched for a lower electronic state, with the net spin free. The atoms were held in that search, so it can miss a state that is lower only once they have moved. At a charge of +3 the state that counts is that search's, with opposed moments and no net spin, and lies 0.05 eV below the state with no net spin from which the search began, which is part of its gain on relaxing.", "At a charge of +3 the defect was also relaxed from the structure and spin that it has in HSE06, which gave no clearly lower state that it holds tightly.", "With r²SCAN, VASP also relaxed the states that are stable or nearly so in a larger supercell, of 117 atoms whose images lie 12.8 Å apart, and corrected them likewise. That changed their energies by +0.04 eV at +3, −0.01 eV at +2 and 0.00 eV at +1. DD-RSH-CAM wasn't run in that cell, and its energies at those charges are given the same changes. Any other charge takes the change of the nearest one that was repeated.", "As the Fermi level rises through the gap, the defect's charge goes from +3 to +2, then +1, then 0. (+3/+2) lies 0.24 eV above the valence-band top and 4.89 eV below the conduction-band bottom. (+2/+1) lies 2.62 eV above the valence-band top and 2.52 eV below the conduction-band bottom. (+1/0) isn't settled: at a charge of 0, its electron might trap itself in so polar a crystal, and no distortion that would trap it was calculated. It isn't known whether the defect can turn negative.", "Counting from the valence-band top, the study from r²SCAN's energies, in HSE06's gap of 3.6 eV, has (+3/+2) at 0.83 eV; (+2/+1) at 1.41 eV; (+1/0) not settled. That puts (+3/+2) 2.80 eV and (+2/+1) 2.22 eV below HSE06's conduction-band bottom.", "At a charge of +1, it has 8 O at 2.32 to 2.36 Å and 3 Ce at 2.82 Å. At a charge of +2, with one unpaired electron and 74% of the atoms' spin on one Cu, it has 4 O at 2.01 to 2.06 Å. At a charge of +3, it has 4 O at 1.83 Å.", "The defect's own relaxation in DD-RSH-CAM gained 0.19 eV at +3, 0.09 eV at +2 and 0.03 eV at +1.", "At a charge of +1 the defect can capture a hole from the valence-band top, which frees 2.62 eV. The atoms then move, by 4.5 amu^½ Å in mass-weighted distance, and give 1.38 eV to phonons, so the emission peaks at 1.24 eV. Of that relaxation, 0.34 eV is the correction for the cell's size, mostly for the ions' polarisation beyond it. The motion and its forces are only those within the cell. By the forces that set off that motion, the phonons' mean energy is 45 meV, and so the Huang–Rhys factor is 31. That makes the band 0.58 eV wide at half its height in the cold, and 0.70 eV at 300 K. The two states' parabolas cross 0.28 eV up, which is the classical barrier to capture without light. Any error in DD-RSH-CAM's gap passes into these energies. Stiff modes rule the phonons' mean energy, so the Huang–Rhys factor is a lower bound. This isn't the light of a transition within Cu's own d or f shells, which wasn't calculated. This hybrid's light, as it's calculated here, wasn't checked against measurement.", "Where Cu has a partly filled d or f shell, its levels are less sure, since its starting structures and spins come from semilocal functionals, and a hybrid too can misplace such a shell. Much of the conduction-band bottom lies on Ce, whose 4f levels r²SCAN misplaces, so the defect's levels are less sure than usual. That near the valence-band top, and at so high a charge, (+3/+2) may not lie in the gap at all, given the error of the correction for the cell's size."]}, "run_times": ["HSE06 single point, with a search for lower states, in our DFT code, 2 runs (60 to 61 atoms): 368 to 523 s each on 8 vCPUs (AMD EPYC, Intel Xeon).", "HSE06 relaxation, with a search for lower states, in our DFT code, 5 runs (60 to 61 atoms): 157 to 1,692 s each on 8 vCPUs (AMD EPYC, Intel Xeon).", "HSE06 band edges of the host in our DFT code (3 atoms): 9 s on 16 vCPUs (AMD EPYC).", "DD-RSH-CAM single point, with a search for lower states, in our DFT code, 2 runs (60 to 61 atoms): 804 to 4,080 s each on 8 vCPUs (AMD EPYC, Intel Xeon).", "DD-RSH-CAM relaxation, with a search for lower states, in our DFT code, 6 runs (60 to 61 atoms): 226 to 6,982 s each on 8 vCPUs (AMD EPYC, Intel Xeon).", "DD-RSH-CAM band edges of the host in our DFT code (3 atoms): 10 s on 16 vCPUs (AMD EPYC).", "HSE06 single point of a reference in our DFT code (1 atoms): 38 s on 8 vCPUs (AMD EPYC).", "r²SCAN single point, with a search for lower states, in our DFT code, 4 runs (60 to 61 atoms): 41 to 315 s each on 8 vCPUs (AMD EPYC, Intel Xeon).", "r²SCAN single point of a reference in our DFT code (1 atoms): 4 s on 8 vCPUs (AMD EPYC).", "G₀W₀ of the host in our DFT code (3 atoms): 9 s on 16 vCPUs (AMD EPYC).", "G₀W₀ of a doped supercell in our DFT code, 2 runs (61 atoms): 162 to 166 s each on 16 vCPUs (Intel Xeon)."]}